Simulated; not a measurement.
{"formula": "C6H4CuN6O2", "space_group": "P2_1/m", "property": "band gap and magnetic moments under pressure", "method": {"name": "r²SCAN+rVV10, from cells of slightly less and more volume with the shape and atoms relaxed, at 0 K", "program": "dft", "known_error": "In our tests of r²SCAN on nine mostly stiff crystals without moments, the gap's dE/d ln V was on average 1.0 eV from the measured one and its dE/dP 7 meV per GPa, though a soft crystal's error per GPa can be many times that, and those tests say nothing of a magnet's slopes."}, "notes": ["Its molecules, chains or layers are only weakly bound to one another, so the modulus, and any slope per GPa, is rough.", "The remaining notes are on the crystal's structure and ground state.", "Without a U, the gap in r²SCAN+rVV10 of a compound with moments on an open d shell can be several times too narrow.", "r²SCAN+rVV10 can choose the wrong magnetic order, or give one to a crystal that really has none."], "caution": "Some of these results are doubtful; see the notes after them.", "structure": {"cell": {"a": 5.594, "b": 6.753, "c": 11.638, "beta": 97.75}, "sites": [["Cu", "2e", 0.1129, 0.25, 0.2595], ["C", "2e", 0.5936, 0.25, 0.2067], ["C", "2e", 0.6599, 0.25, 0.3345], ["C", "4f", 0.0477, 0.6475, 0.166], ["C", "4f", 0.1791, 0.6474, 0.3618], ["O", "2e", 0.4934, 0.25, 0.3952], ["O", "2e", 0.8848, 0.25, 0.3736], ["N", "2e", 0.365, 0.25, 0.1567], ["N", "2e", 0.3704, 0.25, 0.0427], ["N", "2e", 0.5969, 0.25, 0.0244], ["N", "2e", 0.7415, 0.25, 0.1263], ["N", "4f", 0.1132, 0.547, 0.2635], ["H", "4f", -0.0079, 0.5647, 0.0876], ["H", "4f", 0.2329, 0.5641, 0.4403]], "relaxed_in": "r²SCAN+rVV10", "starting_structure": "a measured one from the Crystallography Open Database"}, "values": {"gap_slope_with_pressure_meV_per_GPa": 52.0, "gap_slope_with_log_volume_eV": -1.05, "least_direct_gap_slope_with_log_volume_eV": -0.85, "log_moment_slope_with_log_volume": 0.03, "hydrostatic_bulk_modulus_GPa": 20.2}, "ground_state": {"method": "r²SCAN+rVV10", "program": "dft", "energy_above_hull_meV_per_atom": 302, "band_gap_eV": 1.71, "magnetic_order": "antiferromagnetic"}, "notes_on_the_results": {"notes": ["With 2% less and more volume (steps of 0.02 in ln V), and the shape and atoms relaxed, in the same magnetic order, the pressure changes by +0.44 and −0.37 GPa, which is a bulk modulus of 20.2 GPa. Each 1% of volume changes a by 0.09%, b by 0.14% and c by 0.89%, and the angles too.", "The r²SCAN+rVV10 gap changes by +21 meV when squeezed and by −21 meV when stretched, so dE/d ln V is −1.05 eV and dE/dP is 52.0 meV per GPa.", "The least direct gap changes by +19 meV when squeezed and by −15 meV when stretched, so its dE/d ln V is −0.85 eV and its dE/dP is 42.0 meV per GPa.", "The integral of the spin density's size, which is 0.06 μB per atom, changes by −0.08% when squeezed and by +0.06% when stretched, so d ln m/d ln V is 0.03.", "A slope of under 1 eV in the volume is within the method's error, so even its sign is unsure."]}, "run_times": {"this_property": ["r²SCAN+rVV10 relaxation in a fixed cell, 11 runs (76 atoms, 48 k-points, spin-polarised): from 62 s (1 step) to 3.9 min (9 steps) on 16 vCPUs (AMD EPYC), summing to 31 min.", "r²SCAN+rVV10 single point with band energies, 3 runs (76 atoms, 48 k-points, spin-polarised): from 82 s (bands at 32 k-points) to 89 s (bands at 43 k-points) on 16 vCPUs (AMD EPYC), summing to 4.2 min.", "Together these used 9.4 vCPU-hours."]}}